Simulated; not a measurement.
{"formula": "C6H6N10O10", "space_group": "P2_1/c", "property": "orbital make-up of the electronic states", "method": {"name": "r²SCAN+rVV10, with Löwdin's projections of the states", "program": "our DFT code", "known_error": "In our tests on 61 crystals, our DFT code and VASP agreed within 0.05 eV on a centre and 1 point on a share nine times in ten, but another choice of orbitals often changes a share by 10 to 60% of itself, and typically moves a centre by 0.1 eV, or by 0.3 for an early metal's d and 0.7 for a metal's p."}, "notes": ["Our DFT code projects the states on free atoms' orbitals, made orthogonal by Löwdin's method, and our own script averages over energy, so counts and shares are approximate.", "A shell's centre is the mean energy of the middle 80% of its filled states, over all its element's atoms, and its marks are the means around their 10% and 90% points. Its count includes its share of the bonds, so a formally empty shell has one too.", "What a shell has below the lowest energy that is counted, as in the 2s bands of N, O and F, is left out, so its count can be short.", "Energies are from the valence-band top, and states are counted down to −12 eV. A shell may have gaps between its marks, so its centre is a mean and needn't be a level. Weight in a distant band can pull a mark far out, and the centre too.", "The shares of the highest filled and the lowest empty state are means over any states that are degenerate with them. Those within 0.3 eV can differ, since a flatter band nearby can outweigh that state.", "The rest of the states lies in shells that aren't named, such as most elements' outer s, or in no orbital, as between the atoms."], "caution": "The crystal's structure or ground state is in some doubt; see the notes after the results.", "structure": {"cell": {"a": 9.129, "b": 5.714, "c": 13.012, "beta": 98.43}, "sites": [["C", "4e", 0.1217, 0.2056, 0.0587], ["C", "4e", 0.1434, 0.0987, 0.6233], ["C", "4e", 0.294, 0.0473, 0.6283], ["H", "4e", 0.2852, 0.0077, 0.9883], ["H", "4e", 0.2733, 0.7049, 0.8872], ["H", "4e", 0.4404, 0.7367, 0.9331], ["O", "4e", 0.0732, 0.5546, 0.2694], ["O", "4e", 0.0907, 0.0287, 0.3689], ["O", "4e", 0.2985, 0.6867, 0.7007], ["O", "4e", 0.3392, 0.7246, 0.4435], ["O", "4e", 0.5072, 0.662, 0.171], ["N", "4e", 0.0084, 0.5901, 0.4729], ["N", "4e", 0.0347, -0.0036, 0.6783], ["N", "4e", 0.2559, 0.1535, 0.032], ["N", "4e", 0.3596, 0.198, 0.5721], ["N", "4e", 0.3736, 0.6562, 0.1706]], "relaxed_in": "r²SCAN+rVV10", "starting_structure": "a measured one from the Crystallography Open Database"}, "values": {"filled_shells": {"C 2p": {"electrons_per_atom": 2.2, "centre_eV": -4.92, "lower_mark_eV": -9.3, "upper_mark_eV": -0.8}, "H 1s": {"electrons_per_atom": 0.4, "centre_eV": -7.09, "lower_mark_eV": -8.6, "upper_mark_eV": -4.3}, "O 2p": {"electrons_per_atom": 4.5, "centre_eV": -3.26, "lower_mark_eV": -7.9, "upper_mark_eV": -0.9}, "N 2p": {"electrons_per_atom": 2.6, "centre_eV": -5.59, "lower_mark_eV": -8.8, "upper_mark_eV": -0.9}}, "shares_within_0.3_eV_of_the_valence_band_top_percent": {"N 2p": 56, "C 2p": 19, "O 2p": 14, "the rest": 11}, "shares_within_0.3_eV_of_the_conduction_band_bottom_percent": {"N 2p": 56, "O 2p": 23, "C 2p": 19, "the rest": 2}, "shares_of_the_highest_filled_state_percent": {"N 2p": 72, "O 2p": 5, "C 2p": 3, "the rest": 20}, "shares_of_the_lowest_empty_state_percent": {"N 2p": 59, "O 2p": 20, "C 2p": 19, "the rest": 2}}, "ground_state": {"method": "r²SCAN+rVV10", "program": "our DFT code", "energy_above_hull_meV_per_atom": 642, "magnetic_order": "none"}, "notes_on_the_results": {"notes": ["The remaining notes are on the crystal's structure and ground state.", "Its volume ends 8% smaller than in the measured structure from which it began. The calculation leaves out thermal and zero-point expansion.", "In our tests on crystals of molecules, so narrow a gap in r²SCAN+rVV10 was typically 25 to 40% narrower than HSE06's, which may itself be too narrow."]}, "run_times": {"this_property": ["Our DFT code, r²SCAN+rVV10 single point with density of states (64 atoms, 45 k-points, 300-point k-mesh for the density of states): 83 s on 16 vCPUs (AMD EPYC)."]}}